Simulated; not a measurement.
{"formula": "InMoSbO6", "space_group": "P4_2nm", "property": "a calculation that gave no result", "of": {"calculation": "the phonons' Boltzmann equation", "settings": {"functional": "r2SCAN", "temperature": 300, "grain": 100}}, "method": {"name": "the phonons' Boltzmann equation, for the crystal as relaxed in r²SCAN", "program": "dft"}, "notes": ["The remaining notes are on the crystal's structure and ground state.", "r²SCAN can choose the wrong magnetic order, or give one to a crystal that really has none."], "caution": "Some of these results are doubtful; see the notes after them.", "structure": {"cell": {"a": 4.741, "c": 9.609}, "sites": [["In", "2a", 0, 0, 0], ["Mo", "2a", 0, 0, 0.3323], ["Sb", "2a", 0, 0, 0.6665], ["O", "4c", 0.1843, 0.1843, 0.5017], ["O", "4c", 0.2004, 0.2004, 0.8227], ["O", "4c", 0.2033, 0.2033, 0.1733]], "relaxed_in": "r²SCAN", "starting_structure": "a calculated one from the Alexandria database"}, "ground_state": {"method": "r²SCAN", "program": "dft", "energy_above_hull_meV_per_atom": 65, "magnetic_order": "antiferromagnetic"}, "notes_on_the_results": {"notes": ["The conductivity isn't settled, since the fitted force constants miss the cubic forces by 28.1%, where the limit is 25%. That is a failure of the fit, which in a magnet or a metal can come of the electrons changing their state as the atoms move.", "The remaining notes are on the crystal's structure and ground state.", "In its magnetic order, a distortion strains the crystal by up to 0.6% and shifts atoms by up to 0.03 Å, which is averaged out in the structure that is given.", "Without a U, the gap in r²SCAN of a compound with moments on an open d shell can be several times too narrow."]}, "run_times": {"this_calculation": ["Drawing of randomly displaced supercells: 3 s on 4 vCPUs (AMD EPYC).", "r²SCAN single point, 44 runs (spin-polarised): from 53 s (144 atoms, 4 k-points) to 8.2 min (180 atoms, 9 k-points) on 16 vCPUs (AMD EPYC), summing to 1.8 h.", "PBEsol+U single point, 2 runs (36 atoms, 24 k-points, spin-polarised): 24 to 47 s each on 4 vCPUs (AMD EPYC).", "PBEsol+U single point (36 atoms, 90 k-points, spin-polarised): 46 s on 16 vCPUs (AMD EPYC).", "PBEsol+U search for the lowest filling of the orbitals (36 atoms, 6 k-points, spin-polarised, light settings): 2.9 min on 4 vCPUs (AMD EPYC).", "PBEsol+U relaxation (36 atoms, 24 k-points, spin-polarised, 6 steps): 27 s on 16 vCPUs (AMD EPYC).", "PBEsol+U single point with band energies, 2 runs (36 atoms, 90 k-points, spin-polarised): 55 s (bands at 20 k-points) and 1.9 min (bands at 75 k-points) on 16 vCPUs (AMD EPYC).", "PBEsol+U DFPT permittivity and Born charges with their ground state (36 atoms, 60 k-points, further k-points of its own for the field's response, spin-polarised): 6.1 min on 16 vCPUs (AMD EPYC).", "phono3py, harmonic phonons, after a fit of force constants to given forces (18 atoms, 405 q-points): 1.8 min on 16 vCPUs (AMD EPYC).", "Together these used 32 vCPU-hours."]}}